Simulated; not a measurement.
{"series": "Knocking atoms off bare Mo(100), then modified (added Cl: 4 in the cell, or 5.1 per nm²), along the normal", "what_changes": "the kicked atoms", "about": "These values are gathered from the members' own records, and the series may have further members that aren't given here. A pair of members is compared in the methods that have both. The methods disagree on it if two put it in opposite orders, each by more than any stated margin, and it's otherwise too close to tell if one is within that margin. Signs are counted likewise. A percentage is null where the mean size is within the margin. Agreement between methods doesn't show that they're right.", "quantities": [{"quantity": "the least kick that takes it off, in eV", "methods_and_checks": ["Molecular dynamics in r²SCAN in VASP, on few k-points, with each threshold found to within 3%. Where surfaces are compared, each has one site, chosen for its few bonds to the host, and beside a foreign atom if any is. It needn't be the easiest site. A group's atoms all get the same velocity, and the threshold for a recoil of just one of them could be quite different. A sample was searched again in other functionals. Three thresholds in r²SCAN were checked against electron-beam damage. A threshold's largest part is the energy to free an atom, which was checked by 24 elements' cohesive energies, without zero-point or spin–orbit terms. In r²SCAN those are a mean of 0.36 eV (6%) off, and the differences between elements 0.51 eV (25%), of which 94% have the right sign. The three thresholds meet the marks that were set beforehand, but those differences miss theirs, of 20%, so a comparison between elemental solids is rough."], "members": [{"member": "Cl from atom 56, with 2 bonds to Mo", "note": "Its own record lists doubts.", "r²SCAN": 4.76}, {"member": "MoCl from atom 48, with 10 bonds to Mo", "r²SCAN": 7.97}]}, {"quantity": "the frozen removal energy, in eV", "methods_and_checks": ["In VASP, on few k-points. The energy to take the kicked atoms far away with every atom frozen, theirs and the slab's, as single points on the r²SCAN structure. The slab and the free atoms are each neutral, and each the lowest that a few starting spins led to. The other methods start from r²SCAN's electronic states, and only rVV10 has long-range dispersion. Nothing relaxes, so it's more than a desorption energy. It can't be measured."], "members": [{"member": "Cl from atom 56, with 2 bonds to Mo", "note": "Its own record lists doubts.", "r²SCAN": 4.64, "r²SCAN+rVV10": 4.8, "PBEsol": 4.83, "RPBE": 4.17}, {"member": "MoCl from atom 48, with 10 bonds to Mo", "r²SCAN": 7.53, "r²SCAN+rVV10": 8.05, "PBEsol": 8.89, "RPBE": 6.84}], "agreement": {"margin": 0.1, "all methods": {"on_each_member's_sign": {"agree": 2, "disagree": 0}, "on_each_pair's_order": {"agree": 1, "disagree": 0}}, "r²SCAN+rVV10 against r²SCAN": {"on_each_member's_sign": {"agree": 2, "disagree": 0}, "on_each_pair's_order": {"agree": 1, "disagree": 0}, "mean_difference": 0.34, "mean_absolute_difference_as_percent_of_the_mean_size": 5.6, "mean_absolute_difference_in_changes_between_members_as_percent_of_their_mean_size": 12.5}, "PBEsol against r²SCAN": {"on_each_member's_sign": {"agree": 2, "disagree": 0}, "on_each_pair's_order": {"agree": 1, "disagree": 0}, "mean_difference": 0.775, "mean_absolute_difference_as_percent_of_the_mean_size": 12.7, "mean_absolute_difference_in_changes_between_members_as_percent_of_their_mean_size": 40.5}, "RPBE against r²SCAN": {"on_each_member's_sign": {"agree": 2, "disagree": 0}, "on_each_pair's_order": {"agree": 1, "disagree": 0}, "mean_difference": -0.58, "mean_absolute_difference_as_percent_of_the_mean_size": 9.5, "mean_absolute_difference_in_changes_between_members_as_percent_of_their_mean_size": 7.6}}}]}